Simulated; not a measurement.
{"series": "A free film of ZrO2 with faces that come from the fluorite cube's {111}, 5 layers of cations thick, at its crystal's own lattice, with 3 × (H2O taken up) on each face of the cell", "what_changes": "the phase and its face", "about": "These values are gathered from the members' own records, and the series may have further members that aren't given here. A pair of members is compared in the methods that have both. The methods disagree on it if two put it in opposite orders, each by more than any stated margin, and it's otherwise too close to tell if one is within that margin. Signs are counted likewise. A percentage is null where the mean size is within the margin. Agreement between methods doesn't show that they're right.", "quantities": [{"quantity": "the mean surface energy of its two faces, against free H2O at 0 K, in J/m²", "methods_and_checks": ["Single points, in VASP unless another code is named, on r²SCAN+rVV10 structures that the learned potential PET-MAD searched, at 0 K with static nuclei. One-shot HSE06 is HSE06's energy and levels on r²SCAN+rVV10's orbitals, without self-consistency. r²SCAN+rVV10's adsorption energies of water, with no vibrations, against 10 heats measured on oxides' powders: 39% off on average (our mark is 25%), and 10 are too large in size; the changes between them are 59% off (mark 50%), and 26 of 33 go the right way. This missed our marks. r²SCAN+rVV10's adsorption energies of water and ammonia, with no vibrations, against 6 from thermal desorption off single faces of TiO2 and MgO: 24% off on average (our mark is 25%), and 5 are too large in size; the changes between them are 40% off (mark 50%), and 6 of 6 go the right way. This met our marks. r²SCAN+rVV10's surface energies with water, against 7 measured on powders: 62% off on average (our mark is 25%), and 0 are too large in size; the changes between them are 92% off (mark 50%), and 13 of 17 go the right way. This missed our marks. A search with twice the effort, from another seed, found a lower form, by over 0.02 J/m², in 3 of 34 films with an ending or moved ions that keep their phase. The largest gain was 0.09 J/m², or 8% of their mean surface energy. The records give the forms so found, but a film with no such start may have missed as much."], "members": [{"member": "monoclinic (P2₁/c), (-111)", "r²SCAN+rVV10": -0.075, "r²SCAN": -0.14, "PBEsol": -0.19, "LDA": -0.382, "one-shot HSE06": -0.063}, {"member": "monoclinic (P2₁/c), (111)", "r²SCAN+rVV10": 0.112, "r²SCAN": 0.032, "PBEsol": -0.02, "LDA": -0.195, "one-shot HSE06": 0.092}, {"member": "polar orthorhombic (Pca2₁), (111)", "note": "Its faces have over 11 μC/cm² of uncancelled charge."}, {"member": "tetragonal (P4₂/nmc), (101)", "r²SCAN+rVV10": 0.05, "r²SCAN": -0.047, "PBEsol": -0.046, "LDA": -0.184, "one-shot HSE06": 0.027}], "agreement": {"margin": 0.02, "all methods": {"on_each_member's_sign": {"agree": 1, "disagree": 2}, "on_each_pair's_order": {"agree": 2, "disagree": 0, "too_close_to_tell": 1}}, "r²SCAN against r²SCAN+rVV10": {"on_each_member's_sign": {"agree": 2, "disagree": 1}, "on_each_pair's_order": {"agree": 3, "disagree": 0}, "mean_difference": -0.0807, "mean_absolute_difference_as_percent_of_the_mean_size": 102.1, "mean_absolute_difference_in_changes_between_members_as_percent_of_their_mean_size": 17.1}, "PBEsol against r²SCAN+rVV10": {"on_each_member's_sign": {"agree": 1, "disagree": 1, "too_close_to_tell": 1}, "on_each_pair's_order": {"agree": 3, "disagree": 0}, "mean_difference": -0.114, "mean_absolute_difference_as_percent_of_the_mean_size": 144.7, "mean_absolute_difference_in_changes_between_members_as_percent_of_their_mean_size": 19.3}, "LDA against r²SCAN+rVV10": {"on_each_member's_sign": {"agree": 1, "disagree": 2}, "on_each_pair's_order": {"agree": 2, "disagree": 0, "too_close_to_tell": 1}, "mean_difference": -0.283, "mean_absolute_difference_as_percent_of_the_mean_size": 357.8, "mean_absolute_difference_in_changes_between_members_as_percent_of_their_mean_size": 39.0}, "one-shot HSE06 against r²SCAN+rVV10": {"on_each_member's_sign": {"agree": 3, "disagree": 0}, "on_each_pair's_order": {"agree": 3, "disagree": 0}, "mean_difference": -0.0103, "mean_absolute_difference_as_percent_of_the_mean_size": 23.2, "mean_absolute_difference_in_changes_between_members_as_percent_of_their_mean_size": 18.7}}}, {"quantity": "the film's energy over the compound's usual crystal, against free H2O at 0 K, in meV per cation", "methods_and_checks": ["Single points, in VASP unless another code is named, on r²SCAN+rVV10 structures that the learned potential PET-MAD searched, at 0 K with static nuclei. One-shot HSE06 is HSE06's energy and levels on r²SCAN+rVV10's orbitals, without self-consistency. r²SCAN+rVV10's adsorption energies of water, with no vibrations, against 10 heats measured on oxides' powders: 39% off on average (our mark is 25%), and 10 are too large in size; the changes between them are 59% off (mark 50%), and 26 of 33 go the right way. This missed our marks. r²SCAN+rVV10's adsorption energies of water and ammonia, with no vibrations, against 6 from thermal desorption off single faces of TiO2 and MgO: 24% off on average (our mark is 25%), and 5 are too large in size; the changes between them are 40% off (mark 50%), and 6 of 6 go the right way. This met our marks. r²SCAN+rVV10's surface energies with water, against 7 measured on powders: 62% off on average (our mark is 25%), and 0 are too large in size; the changes between them are 92% off (mark 50%), and 13 of 17 go the right way. This missed our marks. A search with twice the effort, from another seed, found a lower form, by over 0.02 J/m², in 3 of 34 films with an ending or moved ions that keep their phase. The largest gain was 0.09 J/m², or 8% of their mean surface energy. The records give the forms so found, but a film with no such start may have missed as much."], "members": [{"member": "monoclinic (P2₁/c), (-111)", "r²SCAN+rVV10": -20.7, "r²SCAN": -38.8, "PBEsol": -52.7, "LDA": -105.7, "one-shot HSE06": -17.5}, {"member": "monoclinic (P2₁/c), (111)", "r²SCAN+rVV10": 34.6, "r²SCAN": 10.0, "PBEsol": -6.3, "LDA": -60.3, "one-shot HSE06": 28.3}, {"member": "polar orthorhombic (Pca2₁), (111)", "note": "Its faces have over 11 μC/cm² of uncancelled charge.", "r²SCAN+rVV10": 69.9, "r²SCAN": 60.0, "PBEsol": 51.2, "LDA": -14.8, "one-shot HSE06": 89.3}, {"member": "tetragonal (P4₂/nmc), (101)", "r²SCAN+rVV10": 75.1, "r²SCAN": 66.5, "PBEsol": 65.7, "LDA": 2.4, "one-shot HSE06": 104.2}], "agreement": {"margin": 3.0, "all methods": {"on_each_member's_sign": {"agree": 1, "disagree": 2, "too_close_to_tell": 1}, "on_each_pair's_order": {"agree": 6, "disagree": 0}}, "r²SCAN against r²SCAN+rVV10": {"on_each_member's_sign": {"agree": 4, "disagree": 0}, "on_each_pair's_order": {"agree": 6, "disagree": 0}, "mean_difference": -15.3, "mean_absolute_difference_as_percent_of_the_mean_size": 30.6, "mean_absolute_difference_in_changes_between_members_as_percent_of_their_mean_size": 17.4}, "PBEsol against r²SCAN+rVV10": {"on_each_member's_sign": {"agree": 3, "disagree": 1}, "on_each_pair's_order": {"agree": 6, "disagree": 0}, "mean_difference": -25.2, "mean_absolute_difference_as_percent_of_the_mean_size": 50.4, "mean_absolute_difference_in_changes_between_members_as_percent_of_their_mean_size": 33.4}, "LDA against r²SCAN+rVV10": {"on_each_member's_sign": {"agree": 1, "disagree": 2, "too_close_to_tell": 1}, "on_each_pair's_order": {"agree": 6, "disagree": 0}, "mean_difference": -84.3, "mean_absolute_difference_as_percent_of_the_mean_size": 168.4, "mean_absolute_difference_in_changes_between_members_as_percent_of_their_mean_size": 20.7}, "one-shot HSE06 against r²SCAN+rVV10": {"on_each_member's_sign": {"agree": 4, "disagree": 0}, "on_each_pair's_order": {"agree": 6, "disagree": 0}, "mean_difference": 11.3, "mean_absolute_difference_as_percent_of_the_mean_size": 29.0, "mean_absolute_difference_in_changes_between_members_as_percent_of_their_mean_size": 37.9}}}, {"quantity": "the film's gap, in eV", "methods_and_checks": ["Single points, in VASP unless another code is named, on r²SCAN+rVV10 structures that the learned potential PET-MAD searched, at 0 K with static nuclei. One-shot HSE06 is HSE06's energy and levels on r²SCAN+rVV10's orbitals, without self-consistency. The crystals' ionisation energies in HSE06, one-shot or self-consistent, against 9 from photoemission on oxides and GaN: 7% off on average (our mark is 10%), and 3 are too large in size; the changes between them are 71% off (mark 50%), and 24 of 27 go the right way. This missed our marks. A search with twice the effort, from another seed, found a lower form, by over 0.02 J/m², in 3 of 34 films with an ending or moved ions that keep their phase. The largest gain was 0.09 J/m², or 8% of their mean surface energy. The records give the forms so found, but a film with no such start may have missed as much. With hydrogen on the faces, the levels depend on which of several nearly tied arrangements is lowest. In 33 of our first 94 watered films with several forms, those within 0.1 eV of each other differed by over 0.5 eV in the vacuum's step, and by up to 1.9 eV, or 30% of an ionisation energy. One-shot gaps are wider than self-consistent ones by 10% in TiO2, 32% in CeO2, and within 5% of them in our other compounds that had both."], "members": [{"member": "monoclinic (P2₁/c), (-111)", "r²SCAN+rVV10": 4.24, "one-shot HSE06": 5.41}, {"member": "monoclinic (P2₁/c), (111)", "r²SCAN+rVV10": 4.32, "one-shot HSE06": 5.49}, {"member": "polar orthorhombic (Pca2₁), (111)", "note": "Its faces have over 11 μC/cm² of uncancelled charge.", "r²SCAN+rVV10": 3.59, "one-shot HSE06": 4.85}, {"member": "tetragonal (P4₂/nmc), (101)", "r²SCAN+rVV10": 4.75, "one-shot HSE06": 5.98}], "agreement": {"margin": 0.05, "one-shot HSE06 against r²SCAN+rVV10": {"on_each_member's_sign": {"agree": 4, "disagree": 0}, "on_each_pair's_order": {"agree": 6, "disagree": 0}, "mean_difference": 1.21, "mean_absolute_difference_as_percent_of_the_mean_size": 28.6, "mean_absolute_difference_in_changes_between_members_as_percent_of_their_mean_size": 9.3}}}, {"quantity": "the crystal's ionisation energy through the film's faces, as their mean, in eV", "methods_and_checks": ["Single points, in VASP unless another code is named, on r²SCAN+rVV10 structures that the learned potential PET-MAD searched, at 0 K with static nuclei. One-shot HSE06 is HSE06's energy and levels on r²SCAN+rVV10's orbitals, without self-consistency. The crystals' ionisation energies in HSE06, one-shot or self-consistent, against 9 from photoemission on oxides and GaN: 7% off on average (our mark is 10%), and 3 are too large in size; the changes between them are 71% off (mark 50%), and 24 of 27 go the right way. This missed our marks. A search with twice the effort, from another seed, found a lower form, by over 0.02 J/m², in 3 of 34 films with an ending or moved ions that keep their phase. The largest gain was 0.09 J/m², or 8% of their mean surface energy. The records give the forms so found, but a film with no such start may have missed as much. With hydrogen on the faces, the levels depend on which of several nearly tied arrangements is lowest. In 33 of our first 94 watered films with several forms, those within 0.1 eV of each other differed by over 0.5 eV in the vacuum's step, and by up to 1.9 eV, or 30% of an ionisation energy. One-shot gaps are wider than self-consistent ones by 10% in TiO2, 32% in CeO2, and within 5% of them in our other compounds that had both."], "members": [{"member": "monoclinic (P2₁/c), (-111)", "r²SCAN+rVV10": 6.21, "one-shot HSE06": 6.94}, {"member": "monoclinic (P2₁/c), (111)", "r²SCAN+rVV10": 6.74, "one-shot HSE06": 7.47}, {"member": "polar orthorhombic (Pca2₁), (111)", "note": "Its faces have over 11 μC/cm² of uncancelled charge."}, {"member": "tetragonal (P4₂/nmc), (101)", "r²SCAN+rVV10": 6.49, "one-shot HSE06": 7.21}], "agreement": {"margin": 0.05, "one-shot HSE06 against r²SCAN+rVV10": {"on_each_member's_sign": {"agree": 3, "disagree": 0}, "on_each_pair's_order": {"agree": 3, "disagree": 0}, "mean_difference": 0.727, "mean_absolute_difference_as_percent_of_the_mean_size": 11.2, "mean_absolute_difference_in_changes_between_members_as_percent_of_their_mean_size": 1.9}}}, {"quantity": "the energy of the change from the bare film, against free H2O at 0 K, in eV for each (H2O taken up)", "methods_and_checks": ["Single points, in VASP unless another code is named, on r²SCAN+rVV10 structures that the learned potential PET-MAD searched, at 0 K with static nuclei. One-shot HSE06 is HSE06's energy and levels on r²SCAN+rVV10's orbitals, without self-consistency. r²SCAN+rVV10's adsorption energies of water, with no vibrations, against 10 heats measured on oxides' powders: 39% off on average (our mark is 25%), and 10 are too large in size; the changes between them are 59% off (mark 50%), and 26 of 33 go the right way. This missed our marks. r²SCAN+rVV10's adsorption energies of water and ammonia, with no vibrations, against 6 from thermal desorption off single faces of TiO2 and MgO: 24% off on average (our mark is 25%), and 5 are too large in size; the changes between them are 40% off (mark 50%), and 6 of 6 go the right way. This met our marks. r²SCAN+rVV10's surface energies with water, against 7 measured on powders: 62% off on average (our mark is 25%), and 0 are too large in size; the changes between them are 92% off (mark 50%), and 13 of 17 go the right way. This missed our marks. A search with twice the effort, from another seed, found a lower form, by over 0.02 J/m², in 3 of 34 films with an ending or moved ions that keep their phase. The largest gain was 0.09 J/m², or 8% of their mean surface energy. The records give the forms so found, but a film with no such start may have missed as much."], "members": [{"member": "monoclinic (P2₁/c), (-111)", "r²SCAN+rVV10": -1.327, "r²SCAN": -1.182, "PBEsol": -1.175, "LDA": -1.547, "one-shot HSE06": -1.022}, {"member": "monoclinic (P2₁/c), (111)", "r²SCAN+rVV10": -1.492, "r²SCAN": -1.345, "PBEsol": -1.34, "LDA": -1.763, "one-shot HSE06": -1.183}, {"member": "polar orthorhombic (Pca2₁), (111)", "note": "Its faces have over 11 μC/cm² of uncancelled charge.", "r²SCAN+rVV10": -1.396, "r²SCAN": -1.25, "PBEsol": -1.233, "LDA": -1.643, "one-shot HSE06": -1.096}, {"member": "tetragonal (P4₂/nmc), (101)", "r²SCAN+rVV10": -1.335, "r²SCAN": -1.216, "PBEsol": -1.17, "LDA": -1.509, "one-shot HSE06": -1.072}], "agreement": {"margin": 0.03, "all methods": {"on_each_member's_sign": {"agree": 4, "disagree": 0}, "on_each_pair's_order": {"agree": 4, "disagree": 1, "too_close_to_tell": 1}}, "r²SCAN against r²SCAN+rVV10": {"on_each_member's_sign": {"agree": 4, "disagree": 0}, "on_each_pair's_order": {"agree": 5, "disagree": 0, "too_close_to_tell": 1}, "mean_difference": 0.139, "mean_absolute_difference_as_percent_of_the_mean_size": 10.0, "mean_absolute_difference_in_changes_between_members_as_percent_of_their_mean_size": 15.3}, "PBEsol against r²SCAN+rVV10": {"on_each_member's_sign": {"agree": 4, "disagree": 0}, "on_each_pair's_order": {"agree": 5, "disagree": 0, "too_close_to_tell": 1}, "mean_difference": 0.158, "mean_absolute_difference_as_percent_of_the_mean_size": 11.4, "mean_absolute_difference_in_changes_between_members_as_percent_of_their_mean_size": 9.0}, "LDA against r²SCAN+rVV10": {"on_each_member's_sign": {"agree": 4, "disagree": 0}, "on_each_pair's_order": {"agree": 5, "disagree": 0, "too_close_to_tell": 1}, "mean_difference": -0.228, "mean_absolute_difference_as_percent_of_the_mean_size": 16.4, "mean_absolute_difference_in_changes_between_members_as_percent_of_their_mean_size": 57.2}, "one-shot HSE06 against r²SCAN+rVV10": {"on_each_member's_sign": {"agree": 4, "disagree": 0}, "on_each_pair's_order": {"agree": 4, "disagree": 0, "too_close_to_tell": 2}, "mean_difference": 0.294, "mean_absolute_difference_as_percent_of_the_mean_size": 21.2, "mean_absolute_difference_in_changes_between_members_as_percent_of_their_mean_size": 25.7}}}, {"quantity": "the mean surface stress, in N/m", "methods_and_checks": ["Single points, in VASP unless another code is named, on r²SCAN+rVV10 structures that the learned potential PET-MAD searched, at 0 K with static nuclei. One-shot HSE06 is HSE06's energy and levels on r²SCAN+rVV10's orbitals, without self-consistency. It hasn't been checked against measurements. A search with twice the effort, from another seed, found a lower form, by over 0.02 J/m², in 3 of 34 films with an ending or moved ions that keep their phase. The largest gain was 0.09 J/m², or 8% of their mean surface energy. The records give the forms so found, but a film with no such start may have missed as much."], "members": [{"member": "monoclinic (P2₁/c), (-111)", "r²SCAN+rVV10": 1.12}, {"member": "monoclinic (P2₁/c), (111)", "r²SCAN+rVV10": 0.71}, {"member": "polar orthorhombic (Pca2₁), (111)", "note": "Its faces have over 11 μC/cm² of uncancelled charge."}, {"member": "tetragonal (P4₂/nmc), (101)", "r²SCAN+rVV10": 1.2}]}]}